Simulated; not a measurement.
{"formula": "Co16Ni13", "space_group": "I-43m", "property": "relaxed structure and formation energy", "method": {"name": "r²SCAN", "program": "dft", "known_error": "On magnetic metals in our tests, it missed measured formation enthalpies by 0.08 eV per atom and volumes by 2% on average. Its competing phases and elements may have used any of our builds. Put on one zero, their energies agreed within 0.13 meV per atom in nine of ten, but about one magnetic run in fifty ended in another state."}, "notes": ["A learned potential took the relaxation's first steps, and DFT finished it. No distortion of lower symmetry was looked for, except any that an order of spins or orbitals brings, so the crystal may be unstable against one.", "The hull is built from a list of measured and predicted phases of these elements, in the same method. Most of those were relaxed by a learned potential and then loosely by DFT, which in a few left the potential's cell as it was.", "In our tests the cohesive energies of 22 transition metals missed by 0.4 eV per atom on average, and a compound carries its elements' errors in proportion.", "The states at the Fermi level are averaged over about 0.1 eV.", "A label such as Co1 counts that element's sites, in the structure's order.", "The formation energy is relative to ferromagnetic fcc Co (lower in r²SCAN than its usual form) and ferromagnetic fcc Ni.", "Our list of phases has no other structure of this formula, so none was compared.", "r²SCAN puts the magnetic metals Cr, Fe and Co too low in energy beside many of their compounds, so one that has been made can seem unstable, most of all where that element is among its competing phases. In our tests, the formation energies of CoSb, Co₂P, Zr₂Co, HfCo₂, FeGe, FeSi and Cr₃Si lay about 0.1 to 0.2 eV per atom above measured ones, but those of Pt's alloys with Cr or Fe (CrPt₃, FePt, FePt₃ and Fe₃Pt) lay about as far below.", "r²SCAN can give a metal moments that are too large, or that the real one lacks, and can choose the wrong order."], "values": {"formation_energy_eV_per_atom": 0.074, "energy_above_hull_meV_per_atom": 98, "cohesive_energy_eV_per_atom": 4.62, "band_gap_eV": 0.0, "states_at_fermi_level_per_eV_per_atom": 0.79, "unenhanced_sommerfeld_coefficient_mJ_per_K2_per_mol_of_atoms": 1.86, "density_g_per_cm3": 9.02, "volume_Å3_per_atom": 10.83, "magnetic_order": "ferromagnetic", "kind_of_order_is_decided_in_this_method": true, "net_moment_μB_per_formula_unit": 38.9, "dimensions_of_bonding": 3, "is_polar": false, "nearest_neighbours_Å": {"Co–Co": 2.2, "Co–Ni": 2.3}, "neighbours": {"Co1": "7 Ni (3 at 2.45, 1 at 2.64 and 3 at 2.87 Å) and 9 Co (6 at 2.57 and 3 at 2.82 Å)", "Co2": "6 Co at 2.20 to 2.82 Å and 6 Ni at 2.30 to 2.65 Å [distorted icosahedron]", "Ni1": "16 Co (4 at 2.64 and 12 at 2.65 Å)", "Ni2": "7 Co (6 at 2.30 to 2.55 and 1 at 2.87 Å) and 6 Ni (2 at 2.53 and 4 at 2.57 Å)"}, "lowest_mixture_of_other_formulas": [{"formula": "CoNi", "space_group": "Pmma", "share_of_atoms": 0.793, "formation_energy_eV_per_atom": -0.024, "structure_is_from": "our own calculations"}, {"formula": "Co3Ni", "space_group": "P6_3/mmc", "share_of_atoms": 0.207, "formation_energy_eV_per_atom": -0.021, "structure_is_from": "the Materials Project"}], "energy_above_that_mixture_meV_per_atom": 98}, "structure": {"cell": {"a": 8.563}, "sites": [["Co", "8c", 0.1778, 0.1778, 0.1778], ["Co", "24g", 0.0909, 0.0909, 0.7191], ["Ni", "2a", 0, 0, 0], ["Ni", "24g", 0.1419, 0.1419, 0.4598]], "relaxed_in": "r²SCAN", "before_relaxation": {"source": "a calculated one from the Open Quantum Materials Database", "space_group": "I-43m", "cell": {"a": 8.578}, "sites": [["Co", "8c", 0.1753, 0.1753, 0.1753], ["Co", "24g", 0.0911, 0.0911, 0.7192], ["Ni", "2a", 0, 0, 0], ["Ni", "24g", 0.1415, 0.1415, 0.4596]]}}, "run_times": {"relaxation_and_ground_state": ["The learned potential PET-OMat, first guess at the structure, which DFT may not use (29 atoms): 21 s on 4 vCPUs (AMD EPYC).", "r²SCAN single point, 2 runs (spin-polarised): 15 s (29 atoms, 3×3×3 k-mesh) and 80 s (58 atoms, 128 k-points) on 16 vCPUs (AMD EPYC).", "r²SCAN single point, 10 runs: from 39 s (29 atoms, 6×6×6 k-mesh, light settings) to 6.3 min (58 atoms, 108 k-points, spin-polarised, light settings) on 4 vCPUs, summing to 25 min.", "r²SCAN single point (58 atoms, 128 k-points, spin-polarised): 6 s on one H100 GPU.", "r²SCAN relaxation (29 atoms, 5×5×5 k-mesh, spin-polarised, 4 steps): 5 s on one H100 GPU.", "r²SCAN relaxation (58 atoms, 54 k-points, spin-polarised, 5 steps): 4.3 min on 16 vCPUs (Intel Xeon).", "r²SCAN relaxation, 2 runs (spin-polarised): 3.7 min (58 atoms, 54 k-points, 5 steps) and 27 min (29 atoms, 5×5×5 k-mesh, 20 steps) on 4 vCPUs.", "r²SCAN single point (29 atoms, 6×6×6 k-mesh, spin-polarised, light settings): 4.4 min on 16 vCPUs (AMD EPYC).", "r²SCAN single point (58 atoms, 108 k-points, spin-polarised, light settings): 37 min on 4 vCPUs (Intel Xeon Platinum 8488C).", "r²SCAN single point with band energies (29 atoms, 7×7×7 k-mesh, bands at 47 k-points, spin-polarised): 59 s on 16 vCPUs (AMD EPYC).", "Together these used 9.2 vCPU-hours and 11 s of an H100."]}}